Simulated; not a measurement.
{"formula": "SrYScTe4", "space_group": "P2/m", "property": "band gap", "method": {"name": "HSE06, without phonons or spin–orbit coupling, but for the values that name the coupling", "program": "dft", "known_error": "In our tests on 150 semiconductors to which it gave 1 to 4 eV, HSE06 missed the measured gap by 0.3 eV on average, and was up to about 1 eV too narrow in ionic ones."}, "notes": ["The change that spin–orbit coupling makes to the gap is from HSE06 made self-consistent with it.", "In our tests on 16 gaps under 4 eV, HSE06 with the coupling was 0.2 eV narrower than measured on average, and it can be 1 eV narrower in an ionic crystal."], "values": {"band_gap_eV": 1.02, "gap_type": "direct", "valence_top_at": "Γ", "conduction_bottom_at": "Γ", "least_direct_gap_eV": 1.02, "band_gap_with_spin_orbit_eV": 0.73, "least_direct_gap_with_spin_orbit_eV": 0.73}, "structure": {"cell": {"a": 7.324, "b": 4.351, "c": 7.895, "beta": 107.87}, "sites": [["Sr", "1a", 0, 0, 0], ["Y", "1f", 0, 0.5, 0.5], ["Sc", "1g", 0.5, 0, 0.5], ["Te", "2m", 0.2576, 0, 0.729], ["Te", "2n", 0.2764, 0.5, 0.2731]], "relaxed_in": "r²SCAN+rVV10", "starting_structure": "a calculated one, made by putting other elements into a structure from the Materials Project or the Crystallography Open Database and relaxing it with the learned potential PET-OMat"}, "ground_state": {"method": "r²SCAN+rVV10", "program": "dft", "energy_above_hull_meV_per_atom": 36, "band_gap_eV": 0.62, "band_gap_with_spin_orbit_eV": 0.36, "magnetic_order": "none"}, "run_times": {"this_property": ["HSE06 single point with band energies (7 atoms, 72 k-points, bands at 2 k-points): 16 s on 16 vCPUs (AMD EPYC).", "HSE06 single point (7 atoms, 16 k-points): 6 s on 16 vCPUs (Intel Xeon 6975P-C).", "HSE06+SOC single point (7 atoms, 16 k-points): 33 s on 16 vCPUs (AMD EPYC).", "Together these used 15 vCPU-minutes."]}}